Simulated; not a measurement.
{"material": "amorphous Y₁O₀.₉₁N₀.₃₉ on monolayer MoS₂", "family": "amorphous insulators on monolayer channels", "design": {"channel": "MoS2", "host": "Y", "guest": null, "share": 0.5, "nitrogen": 0.3}, "what": "one periodic stack of partly crystallised Y₁O₀.₉₁N₀.₃₉ and monolayer MoS₂, with two interfaces", "formula": "Mo12Y48H8N20O46S24", "method": "A stack is periodic, with one perfect trigonal prismatic sheet of 12 formula units between the two faces of a film of the insulator. The film was melted and quenched alone by the learned potential PET-MAD, with every mass set to 25 u, and four hydrogens on each face, which extra anions balance (two H₂O in an oxide). Restraints kept it within 21 Å, the anions apart, and each hydrogen on an anion near its face. That potential, with D3's dispersion, laid the sheet on the film and set the stack's height. Then r²SCAN+rVV10 relaxed its atoms for up to about eight steps at Γ, and r²SCAN at one other k-point lined up the sheet and the film's middle by the potentials at their atoms. The insulator's edges are medians over 6 cells of the glass alone, which PET-MAD quenched and r²SCAN relaxed. They are from PBE0 with 1/ε∞ of exact exchange, in one snapshot of PET-MAD's zero-point and 300 K vibrations. The sheet is cut from the 2H crystal, as r²SCAN+rVV10 relaxes that. Its edges are the free sheet's in HSE06, each moved as spin–orbit coupling moves r²SCAN's. The code is our DFT code, but for the crystal, the spin–orbit shifts and the glass's ε∞, which are VASP's.", "check_against_measurements": {"summary": "This method failed its check, against 20 barriers for holes by photoemission on MoS₂ and WS₂ of one or more layers. A change of insulator was 1.31 eV off (root mean square), where 0.5 was allowed and predicting no change gives 1.28. The values were 1.0 eV off, and the worst, one each of TiO₂ and ZnO, 2.5 eV. Three changes of channel on silica were 0.95 eV off, against 0.57. Six conduction edges by internal photoemission were from 0.4 eV too low to 1.4 eV too high. These figures are from before hydrogen was tethered to the anions in the melt. The channel's gap, which the barrier for electrons subtracts, is unchecked, as are the density, the permittivity and the bonds.", "properties": {}}, "caveats": ["The barriers rest on the dipoles of the film's faces, which the potential and the assumed amount of hydrogen set, and the standard errors leave that out. The potential feels no long-range field, and nothing keeps a film unpolarised. So a stack's barriers are for the film's middle, between faces whose own can differ by 2 eV. An insulator that is grown on a sheet may meet it quite differently, and its screening of the sheet's gap isn't included.", "A stack has a gap if r²SCAN gives it over 0.3 eV at its one k-point. The others are averaged in, and the mean is unsound if they are the majority.", "By our own rule, a cell is partly crystallised if its cations' strongest Bragg peak is over half a perfect crystal's. Glassy ones have 0.15 to 0.4 of it, and some lie between.", "The hybrid's gaps of these glasses can miss those of real films by about 2 eV either way. Silica's is 9.9 eV against a measured 8.9 (Afanas'ev and Stesmans, 2000).", "The quick quench leaves defects in some films, such as molecules of water, or silicon with under four anions."], "caution": "Some of these results are doubtful; see the notes after them.", "this_stack": {"electron_barrier_ev": null, "hole_barrier_ev": null, "r2scan_gap_at_one_k_point_ev": 0.117}, "mean_of_all_stacks": {"electron_barrier_ev": null, "hole_barrier_ev": null, "percent_with_a_gap": 18.75}, "partly_crystallised": true, "strongest_bragg_peak_of_the_cations": 0.613, "closest_pair_across_without_hydrogen": {"atoms": "S–O", "angstrom": 2.84}, "hydrogens_on_no_anion": 0, "oxygens_with_two_or_more_hydrogens": 0, "quench_ps": 14.7, "structure_from_learned_potential": {"lattice_angstrom": [[11.0, 0.0, 0.0], [-5.5, 9.526, 0.0], [0.0, 0.0, 24.938]], "sites_fractional": [["Mo", 0.1829, 0.6734, 0.0611], ["S", 0.8498, 0.3417, 0.998], ["S", 0.8456, 0.3386, 0.1204], ["Mo", 0.3489, 0.007, 0.0611], ["S", 0.0158, 0.6761, 0.9991], ["S", 0.0159, 0.6733, 0.1236], ["Mo", 0.1829, 0.1739, 0.0617], ["S", 0.8495, 0.8402, 0.0], ["S", 0.8497, 0.8412, 0.1252], ["Mo", 0.3492, 0.504, 0.0618], ["S", 0.0155, 0.1717, 0.9995], ["S", 0.0162, 0.1746, 0.1246], ["Mo", 0.5156, 0.8411, 0.062], ["S", 0.1827, 0.5028, 0.9999], ["S", 0.1839, 0.506, 0.1231], ["Mo", 0.5147, 0.3398, 0.0614], ["S", 0.1812, 0.0065, 0.9991], ["S", 0.1853, 0.0097, 0.1233], ["Mo", 0.6832, 0.6729, 0.0627], ["S", 0.3487, 0.3395, 0.9988], ["S", 0.349, 0.3399, 0.1244], ["Mo", 0.8491, 0.0072, 0.0623], ["S", 0.5156, 0.6727, 0.0007], ["S", 0.5149, 0.6724, 0.1244], ["Mo", 0.6797, 0.1722, 0.06], ["S", 0.3505, 0.8409, 0.999], ["S", 0.3486, 0.8409, 0.1241], ["Mo", 0.8484, 0.5083, 0.0606], ["S", 0.5135, 0.173, 0.9985], ["S", 0.515, 0.1733, 0.1232], ["Mo", 0.0167, 0.8416, 0.0623], ["S", 0.6814, 0.5076, 0.9988], ["S", 0.682, 0.5051, 0.1246], ["Mo", 0.0156, 0.3382, 0.0612], ["S", 0.6832, 0.0071, 0.999], ["S", 0.6818, 0.0084, 0.1237], ["O", 0.6358, 0.5163, 0.7755], ["Y", 0.409, 0.7398, 0.8561], ["O", 0.9957, 0.4658, 0.2211], ["Y", 0.3813, 0.2997, 0.3413], ["O", 0.5095, 0.568, 0.3402], ["Y", 0.4995, 0.2966, 0.7111], ["Y", 0.7785, 0.0711, 0.8594], ["O", 0.3405, 0.7156, 0.6841], ["O", 0.9765, 0.2401, 0.4978], ["O", 0.2764, 0.7603, 0.7917], ["Y", 0.8552, 0.3858, 0.393], ["N", 0.6424, 0.3483, 0.3655], ["O", 0.2019, 0.8134, 0.4593], ["O", 0.6649, 0.2678, 0.7575], ["N", 0.0754, 0.8687, 0.2458], ["O", 0.8387, 0.9556, 0.8041], ["O", 0.5634, 0.2978, 0.8743], ["Y", 0.7524, 0.4444, 0.5775], ["Y", 0.1718, 0.2745, 0.6715], ["O", 0.5162, 0.7139, 0.7811], ["Y", 0.3013, 0.9714, 0.2819], ["Y", 0.405, 0.4487, 0.7943], ["O", 0.6606, 0.8449, 0.8903], ["Y", 0.8671, 0.7933, 0.6177], ["O", 0.7194, 0.2044, 0.5904], ["N", 0.9035, 0.0109, 0.6137], ["Y", 0.8558, 0.9813, 0.7164], ["Y", 0.6665, 0.9636, 0.6068], ["Y", 0.1666, 0.5584, 0.7434], ["Y", 0.5389, 0.6729, 0.6937], ["Y", 0.5212, 0.5591, 0.2484], ["N", 0.5342, 0.3664, 0.5541], ["Y", 0.7327, 0.619, 0.3665], ["Y", 0.7914, 0.264, 0.689], ["Y", 0.7395, 0.058, 0.293], ["Y", 0.4027, 0.5508, 0.4264], ["O", 0.0288, 0.8497, 0.7714], ["N", 0.2285, 0.7534, 0.3066], ["O", 0.2094, 0.9768, 0.8594], ["O", 0.0808, 0.106, 0.7297], ["O", 0.7465, 0.4412, 0.6668], ["O", 0.8539, 0.3003, 0.8601], ["N", 0.4972, 0.0998, 0.4723], ["O", 0.5117, 0.9838, 0.3042], ["Y", 0.0533, 0.1167, 0.5448], ["Y", 0.4199, 0.1005, 0.8295], ["Y", 0.2343, 0.0399, 0.4453], ["Y", 0.6758, 0.3713, 0.272], ["O", 0.7747, 0.7595, 0.7045], ["O", 0.0865, 0.6015, 0.5541], ["O", 0.8276, 0.8488, 0.3566], ["O", 0.2094, 0.0522, 0.5329], ["Y", 0.1065, 0.3689, 0.2712], ["N", 0.1855, 0.637, 0.8918], ["N", 0.6779, 0.0138, 0.6928], ["O", 0.0051, 0.4601, 0.3259], ["Y", 0.0724, 0.3934, 0.8776], ["N", 0.3256, 0.3079, 0.4344], ["N", 0.828, 0.6742, 0.5428], ["Y", 0.1871, 0.9808, 0.7054], ["Y", 0.6456, 0.7109, 0.5202], ["Y", 0.0924, 0.067, 0.8188], ["Y", 0.5597, 0.3575, 0.465], ["O", 0.3927, 0.0446, 0.7403], ["N", 0.3242, 0.0731, 0.3598], ["N", 0.0569, 0.7736, 0.659], ["N", 0.7806, 0.1358, 0.388], ["Y", 0.4174, 0.8577, 0.4899], ["Y", 0.1013, 0.2582, 0.414], ["Y", 0.8903, 0.6461, 0.7224], ["O", 0.9451, 0.1104, 0.2658], ["N", 0.6098, 0.7181, 0.6075], ["Y", 0.8888, 0.8889, 0.2707], ["Y", 0.4038, 0.125, 0.5741], ["Y", 0.7464, 0.1859, 0.5025], ["Y", 0.7613, 0.421, 0.825], ["O", 0.3243, 0.5506, 0.2574], ["O", 0.2138, 0.4598, 0.8087], ["O", 0.6229, 0.5915, 0.4444], ["N", 0.3895, 0.4465, 0.6953], ["O", 0.0226, 0.3566, 0.6954], ["O", 0.1873, 0.332, 0.5827], ["Y", 0.5366, 0.1017, 0.3815], ["O", 0.7873, 0.609, 0.2788], ["O", 0.9404, 0.6269, 0.3979], ["O", 0.016, 0.1716, 0.8714], ["O", 0.9761, 0.5509, 0.7764], ["N", 0.3932, 0.6001, 0.5155], ["Y", 0.8045, 0.9627, 0.4226], ["Y", 0.7175, 0.7219, 0.826], ["N", 0.4754, 0.3431, 0.2577], ["O", 0.4085, 0.9119, 0.5767], ["Y", 0.4772, 0.9074, 0.7442], ["N", 0.8026, 0.4054, 0.4845], ["Y", 0.9698, 0.6513, 0.4894], ["Y", 0.4336, 0.75, 0.3089], ["O", 0.8524, 0.6456, 0.8553], ["O", 0.1566, 0.4828, 0.4307], ["Y", 0.149, 0.461, 0.5215], ["O", 0.1813, 0.2975, 0.335], ["O", 0.54, 0.9784, 0.8322], ["N", 0.3237, 0.1709, 0.6502], ["O", 0.4113, 0.759, 0.4015], ["O", 0.67, 0.927, 0.4993], ["O", 0.4894, 0.57, 0.8715], ["O", 0.3339, 0.2283, 0.791], ["O", 0.0203, 0.0396, 0.449], ["Y", 0.4208, 0.4664, 0.5887], ["Y", 0.0885, 0.7477, 0.8388], ["Y", 0.1701, 0.6747, 0.3879], ["N", 0.7169, 0.2026, 0.2336], ["Y", 0.0191, 0.6436, 0.2686], ["O", 0.6509, 0.8257, 0.2665], ["Y", 0.22, 0.7431, 0.6175], ["H", 0.6392, 0.1383, 0.2079], ["H", 0.0823, 0.891, 0.2057], ["H", 0.8047, 0.2543, 0.2108], ["H", 0.0112, 0.4761, 0.1831], ["H", 0.6587, 0.8102, 0.926], ["H", 0.5656, 0.3015, 0.9128], ["H", 0.1764, 0.6609, 0.9304], ["H", 0.4889, 0.5281, 0.9054]]}, "structure_after_r2scan": {"lattice_angstrom": [[11.0, 0.0, 0.0], [-5.5, 9.526, 0.0], [0.0, 0.0, 24.938]], "sites_fractional": [["Mo", 0.2299, 0.6827, 0.0597], ["S", 0.8993, 0.3522, 0.9958], ["S", 0.8963, 0.3478, 0.1201], ["Mo", 0.3954, 0.0151, 0.0595], ["S", 0.0613, 0.6866, 0.9992], ["S", 0.0631, 0.6844, 0.1226], ["Mo", 0.232, 0.1844, 0.0608], ["S", 0.8965, 0.85, 0.9984], ["S", 0.8966, 0.8521, 0.1242], ["Mo", 0.3974, 0.5143, 0.0606], ["S", 0.0651, 0.1817, 0.9979], ["S", 0.0644, 0.1848, 0.1232], ["Mo", 0.5641, 0.8505, 0.0605], ["S", 0.2325, 0.5158, 0.9972], ["S", 0.231, 0.515, 0.1214], ["Mo", 0.5633, 0.3503, 0.0602], ["S", 0.229, 0.0169, 0.9978], ["S", 0.2329, 0.0183, 0.1234], ["Mo", 0.732, 0.6831, 0.0617], ["S", 0.3971, 0.3494, 0.9973], ["S", 0.3985, 0.35, 0.1238], ["Mo", 0.8968, 0.0172, 0.0606], ["S", 0.5653, 0.6819, 0.9998], ["S", 0.5635, 0.6824, 0.124], ["Mo", 0.7304, 0.1831, 0.0584], ["S", 0.3971, 0.8483, 0.997], ["S", 0.3962, 0.8493, 0.1226], ["Mo", 0.8965, 0.5166, 0.0599], ["S", 0.5619, 0.1828, 0.9972], ["S", 0.5624, 0.1817, 0.1212], ["Mo", 0.0634, 0.8526, 0.0615], ["S", 0.7301, 0.5175, 0.9978], ["S", 0.7302, 0.5142, 0.1239], ["Mo", 0.0646, 0.3495, 0.0591], ["S", 0.7313, 0.0166, 0.997], ["S", 0.7299, 0.0185, 0.1225], ["O", 0.6122, 0.5061, 0.7757], ["Y", 0.3873, 0.7305, 0.8543], ["O", 0.0443, 0.497, 0.2133], ["Y", 0.3713, 0.2959, 0.3422], ["O", 0.5023, 0.5659, 0.3411], ["Y", 0.4813, 0.2933, 0.7108], ["Y", 0.7513, 0.0624, 0.8575], ["O", 0.3202, 0.7129, 0.6843], ["O", 0.9614, 0.2326, 0.4972], ["O", 0.2531, 0.7525, 0.7921], ["Y", 0.8506, 0.3835, 0.3956], ["N", 0.6314, 0.3455, 0.3698], ["O", 0.1922, 0.8152, 0.4622], ["O", 0.6421, 0.2598, 0.7572], ["N", 0.065, 0.867, 0.246], ["O", 0.8186, 0.9528, 0.8032], ["O", 0.5394, 0.2894, 0.8755], ["Y", 0.7365, 0.4415, 0.5783], ["Y", 0.1525, 0.2694, 0.6713], ["O", 0.494, 0.707, 0.7805], ["Y", 0.2898, 0.9647, 0.2846], ["Y", 0.3815, 0.441, 0.7927], ["O", 0.6364, 0.8376, 0.8889], ["Y", 0.8449, 0.7868, 0.6188], ["O", 0.7006, 0.2022, 0.5919], ["N", 0.8844, 0.0042, 0.6147], ["Y", 0.8367, 0.9789, 0.7152], ["Y", 0.6448, 0.9577, 0.6071], ["Y", 0.1445, 0.5544, 0.7414], ["Y", 0.5149, 0.6677, 0.6927], ["Y", 0.5212, 0.56, 0.2529], ["N", 0.5191, 0.3632, 0.5549], ["Y", 0.7251, 0.6144, 0.3704], ["Y", 0.7704, 0.2592, 0.6884], ["Y", 0.7324, 0.0618, 0.2931], ["Y", 0.3895, 0.546, 0.425], ["O", 0.0054, 0.8435, 0.7725], ["N", 0.2126, 0.7425, 0.3074], ["O", 0.1848, 0.9683, 0.8602], ["O", 0.0611, 0.1025, 0.7306], ["O", 0.7254, 0.4374, 0.6676], ["O", 0.823, 0.2896, 0.8598], ["N", 0.4857, 0.0976, 0.4732], ["O", 0.502, 0.9822, 0.303], ["Y", 0.0379, 0.1104, 0.546], ["Y", 0.3952, 0.0931, 0.8297], ["Y", 0.2232, 0.0391, 0.4466], ["Y", 0.6785, 0.3704, 0.2785], ["O", 0.7506, 0.7537, 0.7069], ["O", 0.0755, 0.6005, 0.5549], ["O", 0.8149, 0.8426, 0.3609], ["O", 0.1974, 0.0515, 0.5338], ["Y", 0.0907, 0.3653, 0.2734], ["N", 0.1638, 0.6234, 0.8933], ["N", 0.6571, 0.0094, 0.6928], ["O", 0.9417, 0.4316, 0.3125], ["Y", 0.0436, 0.385, 0.872], ["N", 0.313, 0.3018, 0.4349], ["N", 0.8126, 0.6732, 0.5431], ["Y", 0.1658, 0.9769, 0.7062], ["Y", 0.6287, 0.7061, 0.5198], ["Y", 0.0686, 0.0604, 0.8194], ["Y", 0.5464, 0.353, 0.4659], ["O", 0.3688, 0.0373, 0.7418], ["N", 0.3135, 0.0693, 0.3604], ["N", 0.0359, 0.7679, 0.6601], ["N", 0.7676, 0.1319, 0.3871], ["Y", 0.4067, 0.8594, 0.4918], ["Y", 0.0916, 0.2547, 0.4158], ["Y", 0.8688, 0.64, 0.7224], ["O", 0.9411, 0.1091, 0.2711], ["N", 0.5882, 0.7128, 0.6068], ["Y", 0.8774, 0.8834, 0.2766], ["Y", 0.3905, 0.1238, 0.5754], ["Y", 0.7338, 0.184, 0.505], ["Y", 0.7351, 0.4143, 0.8239], ["O", 0.3208, 0.549, 0.2567], ["O", 0.191, 0.4537, 0.8061], ["O", 0.605, 0.584, 0.4448], ["N", 0.3696, 0.4407, 0.6955], ["O", 0.0006, 0.3499, 0.6953], ["O", 0.1682, 0.3271, 0.5826], ["Y", 0.5273, 0.0995, 0.3832], ["O", 0.7769, 0.6087, 0.2808], ["O", 0.9321, 0.6221, 0.3997], ["O", 0.9908, 0.1659, 0.8732], ["O", 0.9539, 0.5433, 0.7773], ["N", 0.3743, 0.5887, 0.5144], ["Y", 0.7923, 0.9621, 0.4245], ["Y", 0.6972, 0.7172, 0.8219], ["N", 0.4771, 0.3428, 0.2602], ["O", 0.397, 0.9103, 0.5779], ["Y", 0.4563, 0.9031, 0.7441], ["N", 0.7925, 0.4033, 0.4871], ["Y", 0.9573, 0.649, 0.4918], ["Y", 0.4221, 0.7466, 0.309], ["O", 0.8294, 0.6396, 0.8546], ["O", 0.1266, 0.4778, 0.4286], ["Y", 0.1299, 0.4557, 0.5211], ["O", 0.1835, 0.3224, 0.3386], ["O", 0.5154, 0.9701, 0.8325], ["N", 0.3038, 0.1644, 0.6508], ["O", 0.3987, 0.755, 0.4009], ["O", 0.6537, 0.923, 0.5002], ["O", 0.4687, 0.5626, 0.8706], ["O", 0.309, 0.2202, 0.7929], ["O", 0.0098, 0.0367, 0.4489], ["Y", 0.4017, 0.4596, 0.588], ["Y", 0.0649, 0.7406, 0.8379], ["Y", 0.1636, 0.6848, 0.3918], ["N", 0.7334, 0.2202, 0.2314], ["Y", 0.0106, 0.6402, 0.2651], ["O", 0.6476, 0.8281, 0.2675], ["Y", 0.2035, 0.7443, 0.6175], ["H", 0.6592, 0.1569, 0.2045], ["H", 0.0868, 0.9274, 0.2122], ["H", 0.8217, 0.2799, 0.2093], ["H", 0.1243, 0.5392, 0.1893], ["H", 0.6306, 0.7906, 0.9222], ["H", 0.5558, 0.2845, 0.9132], ["H", 0.1662, 0.6625, 0.9305], ["H", 0.4706, 0.5102, 0.9012]]}, "definitions": "The barrier for holes is the channel's valence edge less the insulator's, and that for electrons is the insulator's conduction edge less the channel's. By our own rule, the glass's valence edge passes over one filled level for every 20 anions, which in oxides usually puts it 0.2 to 0.7 eV under the highest, and with nitrogen can put it further. Its conduction edge passes over up to as many empty levels that are spread over fewer than ten atoms.", "notes_on_the_results": {"caveats": ["Half or more of this design's stacks partly crystallised, so its mean barriers aren't those of a wholly amorphous insulator."], "why_null": "Most of this design's stacks have no gap, so charge can cross their interfaces and pin the line-up. The mean barriers are left null, as are those of each stack with no gap."}, "run_times": ["r²SCAN and HSE06 on the channel in our DFT code, 2 runs (3 to 12 atoms): 8 to 30 s each on 16 vCPUs (AMD EPYC, Intel Xeon).", "melt, quench and vibrations of the glass with PET-MAD, 6 runs (99 atoms): 997 to 1,136 s each on 4 vCPUs (Intel Xeon).", "r²SCAN relaxation of the glass in our DFT code, 6 runs (99 atoms): 90 to 743 s each on 16 vCPUs (AMD EPYC).", "levels of the glass in our DFT code, once with HSE06 and twice with dielectric-dependent PBE0, 6 runs (99 atoms): 201 to 365 s each on 16 vCPUs (AMD EPYC).", "melt and quench of the film with PET-MAD, 16 runs (122 atoms): 657 to 1,640 s each on 4 vCPUs (AMD EPYC, Intel Xeon).", "relaxation of the sheet on the film with PET-MAD and D3, 16 runs (158 atoms): 178 to 999 s each on 4 vCPUs (AMD EPYC, Intel Xeon).", "r²SCAN+rVV10 relaxation of the stack in our DFT code, 16 runs (158 atoms): 54 to 138 s each on 16 vCPUs (AMD EPYC, Intel Xeon)."]}